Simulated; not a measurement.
{"formula": "HfO2", "crystal": "monoclinic HfO2", "space_group": "P2_1/c", "property": "how much a point defect lowers the lattice thermal conductivity", "of": {"defect": "V on Hf's site", "site": "4e (0.2237, 0.0417, 0.2922)", "charge": 1, "unpaired_electrons": 0, "guest's_distance_from_that_site_in_r²SCAN_Å": 0.13, "masses_amu": {"V": 50.9, "Hf": 178.5}, "1e20_per_cm3_as_percent_of_the_atoms": 0.11}, "series": ["Defects on Hf's site in monoclinic HfO2, at a charge of +1, as scatterers of heat", "V on Hf's site in monoclinic HfO2, at each charge, as a scatterer of heat", "V on Hf's site in different crystals, at a charge of +1, as a scatterer of heat"], "method": {"programs": "VASP 6.6.1 for the forces, phono3py 4.13 for three-phonon scattering and the Boltzmann equation, FourPhonon 1.3 for four-phonon scattering, and our own scripts for the sum over the three lowest branches, isotope scattering (by Tamura's formula), relaxations, force constants and T-matrix", "steps": ["The defect's spin and starting structure were taken from a separate search of ours in VASP, among several structures.", "It was relaxed in r²SCAN in supercells of 72 and 144 sites, and from r²SCAN's structure in HSE06 and in PBEsol in 72, each at that method's own lattice constants, in a uniform background charge. Its distances and stretching constants are given for the large supercell in r²SCAN, and for the small one in the other two.", "In each of those, force constants were calculated for the guest and its first neighbours, and for any far-moved or spin-bearing atoms and their neighbours, by moves of ±0.02 Å, with symmetry used for equivalent atoms. In r²SCAN's small supercell that was done for the nearest 14 atoms, out to about the second neighbours, and every method takes the outer ones' part from there. HSE06 and PBEsol take the change from the small supercell to the large one from r²SCAN. Further out, to about 9 Å, the change in the force constants comes from the defect's strain and the pure crystal's third-order constants.", "Each phonon's rate of scattering is the T-matrix's, which holds to all orders for one defect in an endless crystal (after Mingo and others, 2010). It's averaged over the defect's orientations, multiplied by the concentration, and added to the phonon's other rates. A rate that is given for a frequency is a weighted mean over the phonons within about 12% of it, each scaled to it as the fourth power (or within about 20% and as the square, for the pure crystal's). So near a sharp resonance it can be far from the rate at that very frequency. Mass and bonds interfere, so their separate parts don't add up to the whole. A resonance here is a frequency at which one scattering channel's phase shift rises through an odd multiple of π/2, where that channel scatters as strongly as it can. It may be sharp or very broad, and is counted only if the shift goes on by at least 0.1π before it falls back. The shifts are found with the crystal's spectrum smoothed over about 0.2% of its highest frequency, so a resonance that needs a sharper feature of that spectrum, such as a flat band's edge, isn't counted. In 200 tests on coarser grids of frequencies and wavevectors, 96% gave the same result within 3%. In the others the lowest resonance moved by up to 60%, or was found on only one grid.", "The pure crystal was relaxed in each method, at 0 K and with no thermal expansion. HSE06's was relaxed in r²SCAN with the hybrid's change in the forces and stress added, as found in a supercell of 72 atoms.", "Its harmonic force constants come from moving each atom by ±0.02 Å, in r²SCAN in a supercell of 144 atoms. HSE06's and PBEsol's are those, plus the method's own difference from r²SCAN in 72 atoms. Each supercell has one k-point, away from Γ, and a cutoff of 420 eV. The dipoles' long-range part has VASP's Born charges in PBEsol, and the electronic permittivity in r²SCAN from our DFT code. It's multiplied by 1.03 in HSE06 and 0.92 in PBEsol, as fitted to their distant force constants.", "Its third- and fourth-order constants were fitted to the forces in small, randomly shaken supercells, in r²SCAN and in PBEsol. HSE06 has no fit of its own. It takes r²SCAN's, with the third order multiplied by 1.02, the ratio of the two methods' cubic forces in one shaken supercell.", "The conductivity is the lattice's alone, with three-phonon, four-phonon and natural isotope scattering, and is a mean over directions unless one is named. Relaxation times were summed over a mesh of 2,197 wavevectors, except in the three lowest branches, which our own script summed over 6,000 distinct ones that crowd towards Γ. There the three- and four-phonon rates are interpolated, with the three-phonon ones near Γ calculated on meshes two and four times as fine. For longer waves than were calculated, both are taken to fall as the square of the frequency. What the full solution of the Boltzmann equation adds to the relaxation times' result was taken from a mesh of 125 wavevectors, and the tunnelling between branches was added."], "known_error": "This method missed our pass mark against measurements at 300 K. For 11 impurities that give few free carriers, r²SCAN's added thermal resistivity is typically off by a factor of 1.6, either way, where the mark was 1.5. The worst three are off by 2.5 to 3, and the conductivity itself typically by 22%. Of 21 pairs of their samples that differ clearly, 15 are in the right order. A twelfth impurity gave no result. No oxide is in that check. It's much worse for dopants that give free carriers. For five in Si, 3C-SiC and GaN, the measured added resistivity is typically four times r²SCAN's, and can be far more, probably because the carriers' own scattering is left out. So these values aren't those of a crystal with that many free carriers. The change in the force constants is cut off beyond the nearest atoms, in every method alike. Against r²SCAN's own forces for a frozen sound wave, on ten dopants, that put the bonds' part of the scattering off by about 10% in the middle of the acoustic band, and by a typical factor of 1.5 (2.7 at worst) at the lowest frequencies tested, either way. Against published calculations of 12 defects, r²SCAN's added resistivity is within 40% for nine. For three shallow dopants it's about two to four times smaller than theirs, which we haven't explained."}, "results": {"r²SCAN": {"mean_conductivity_at_300_K_without_free_carriers_W_per_m_K": {"pure": 13.1, "1e17 per cm³": 13.1, "1e18 per cm³": 13.0, "1e19 per cm³": 12.8, "1e20 per cm³": 10.9, "1e21 per cm³": 5.99}, "defects_per_cm3_that_lower_it_by": {"a tenth": 5.1e+19, "half": 7.7e+20}, "with_1e20_defects_per_cm3": {"fall_at_300_K_percent": 17, "added_thermal_resistivity_at_300_K_m_K_per_kW": 16, "conductivity_at_300_K_with_part_of_the_scattering_W_per_m_K": {"the change of mass alone": 12.4, "the change of the bonds alone": 10.3}, "other_conductivities_W_per_m_K": {"along a, at 300 K": {"pure": 13.1, "with_defects": 10.9}, "along b, at 300 K": {"pure": 14.9, "with_defects": 12.3}, "across a and b, at 300 K": {"pure": 11.2, "with_defects": 9.44}, "at 200 K": {"pure": 21.7, "with_defects": 16.0}, "at 400 K": {"pure": 9.51, "with_defects": 8.35}, "at 600 K": {"pure": 6.32, "with_defects": 5.84}, "with boundaries that limit free paths to 20 nm, at 300 K": {"pure": 5.41, "with_defects": 4.72}, "with boundaries that limit free paths to 100 nm, at 300 K": {"pure": 8.42, "with_defects": 6.97}, "with boundaries that limit free paths to 1000 nm, at 300 K": {"pure": 11.4, "with_defects": 9.29}}, "below_which_half_of_the_heat_is_carried_by_relaxation_times_at_300_K": {"free_path_nm": {"pure": 41}}, "mean_scattering_rates_of_phonons_at_300_K_per_ns": {"1.5 THz": {"by_the_defects": 4.6, "by_their_mass_alone": 0.54, "by_their_bonds_alone": 6.2, "in_the_pure_crystal": 40}, "2 THz": {"by_the_defects": 16, "by_their_mass_alone": 1.7, "by_their_bonds_alone": 40, "in_the_pure_crystal": 61}, "3 THz": {"by_the_defects": 51, "by_their_mass_alone": 10, "by_their_bonds_alone": 75, "in_the_pure_crystal": 120}, "4 THz": {"by_the_defects": 62, "by_their_mass_alone": 34, "by_their_bonds_alone": 64, "in_the_pure_crystal": 180}, "6 THz": {"by_the_defects": 85, "by_their_mass_alone": 48, "by_their_bonds_alone": 78, "in_the_pure_crystal": 330}, "8 THz": {"by_the_defects": 140, "by_their_mass_alone": 29, "by_their_bonds_alone": 110, "in_the_pure_crystal": 670}}}, "lowest_resonance": {"frequency_THz": 6.3}, "the_guest's_neighbours": [{"to": "1 O", "distance_Å": 1.77, "stretching_constant_eV_per_Å2": 14.8}, {"to": "1 O", "distance_Å": 1.81, "stretching_constant_eV_per_Å2": 9.0}, {"to": "1 O", "distance_Å": 1.98, "stretching_constant_eV_per_Å2": 2.4}, {"to": "1 O", "distance_Å": 1.99, "stretching_constant_eV_per_Å2": 0.9}, {"to": "1 O", "distance_Å": 2.04, "stretching_constant_eV_per_Å2": 0.5}, {"to": "1 O", "stretching_constant_eV_per_Å2": -3.1}, {"to": "1 O", "distance_Å": 2.36, "stretching_constant_eV_per_Å2": -4.0}], "Hf's_neighbours_in_the_pure_crystal": [{"to": "1 O", "distance_Å": 2.03, "stretching_constant_eV_per_Å2": 7.6}, {"to": "1 O", "distance_Å": 2.04, "stretching_constant_eV_per_Å2": 6.7}, {"to": "2 O", "distance_Å": 2.13, "stretching_constant_eV_per_Å2": 4.0}, {"to": "1 O", "distance_Å": 2.15, "stretching_constant_eV_per_Å2": 3.6}, {"to": "1 O", "distance_Å": 2.22, "stretching_constant_eV_per_Å2": 0.2}, {"to": "1 O", "stretching_constant_eV_per_Å2": 1.1}], "principal_stiffnesses_against_moving_that_atom_alone_eV_per_Å2": {"V": [19.5, 24.2, 29.8], "Hf in the pure crystal": [23.6, 24.7, 25.1]}}, "HSE06": {"mean_conductivity_at_300_K_without_free_carriers_W_per_m_K": {"pure": 13.0, "1e17 per cm³": 13.0, "1e18 per cm³": 13.0, "1e19 per cm³": 12.5, "1e20 per cm³": 9.67, "1e21 per cm³": 4.75}, "defects_per_cm3_that_lower_it_by": {"a tenth": 2.6e+19, "half": 4.1e+20}, "with_1e20_defects_per_cm3": {"fall_at_300_K_percent": 26, "added_thermal_resistivity_at_300_K_m_K_per_kW": 27, "conductivity_at_300_K_with_part_of_the_scattering_W_per_m_K": {"the change of mass alone": 12.4, "the change of the bonds alone": 9.22}, "other_conductivities_W_per_m_K": {"along a, at 300 K": {"pure": 13.2, "with_defects": 9.66}, "along b, at 300 K": {"pure": 14.6, "with_defects": 10.7}, "across a and b, at 300 K": {"pure": 11.4, "with_defects": 8.68}, "at 200 K": {"pure": 21.7, "with_defects": 13.5}, "at 400 K": {"pure": 9.49, "with_defects": 7.63}, "at 600 K": {"pure": 6.31, "with_defects": 5.5}, "with boundaries that limit free paths to 20 nm, at 300 K": {"pure": 5.4, "with_defects": 4.48}, "with boundaries that limit free paths to 100 nm, at 300 K": {"pure": 8.4, "with_defects": 6.31}, "with boundaries that limit free paths to 1000 nm, at 300 K": {"pure": 11.3, "with_defects": 8.21}}, "below_which_half_of_the_heat_is_carried_by_relaxation_times_at_300_K": {"free_path_nm": {"pure": 41}}, "mean_scattering_rates_of_phonons_at_300_K_per_ns": {"1.5 THz": {"by_the_defects": 14, "by_their_mass_alone": 0.52, "by_their_bonds_alone": 42, "in_the_pure_crystal": 40}, "2 THz": {"by_the_defects": 58, "by_their_mass_alone": 1.7, "by_their_bonds_alone": 96, "in_the_pure_crystal": 61}, "3 THz": {"by_the_defects": 80, "by_their_mass_alone": 10, "by_their_bonds_alone": 88, "in_the_pure_crystal": 120}, "4 THz": {"by_the_defects": 75, "by_their_mass_alone": 34, "by_their_bonds_alone": 77, "in_the_pure_crystal": 190}, "6 THz": {"by_the_defects": 95, "by_their_mass_alone": 48, "by_their_bonds_alone": 86, "in_the_pure_crystal": 330}, "8 THz": {"by_the_defects": 140, "by_their_mass_alone": 28, "by_their_bonds_alone": 110, "in_the_pure_crystal": 670}}}, "lowest_resonance": {"frequency_THz": 4.6}, "the_guest's_neighbours": [{"to": "1 O", "distance_Å": 1.72, "stretching_constant_eV_per_Å2": 19.5}, {"to": "1 O", "distance_Å": 1.77, "stretching_constant_eV_per_Å2": 11.6}, {"to": "1 O", "distance_Å": 1.92, "stretching_constant_eV_per_Å2": 3.1}, {"to": "1 O", "distance_Å": 1.94, "stretching_constant_eV_per_Å2": 3.4}, {"to": "1 O", "distance_Å": 2.04, "stretching_constant_eV_per_Å2": -0.4}, {"to": "1 O", "distance_Å": 2.38, "stretching_constant_eV_per_Å2": -4.6}, {"to": "1 O", "distance_Å": 2.6, "stretching_constant_eV_per_Å2": -4.2}], "Hf's_neighbours_in_the_pure_crystal": [{"to": "1 O", "distance_Å": 2.03, "stretching_constant_eV_per_Å2": 7.2}, {"to": "1 O", "distance_Å": 2.04, "stretching_constant_eV_per_Å2": 6.5}, {"to": "2 O", "distance_Å": 2.12, "stretching_constant_eV_per_Å2": 4.0}, {"to": "1 O", "distance_Å": 2.15, "stretching_constant_eV_per_Å2": 3.6}, {"to": "1 O", "distance_Å": 2.22, "stretching_constant_eV_per_Å2": -0.2}, {"to": "1 O", "distance_Å": 2.23, "stretching_constant_eV_per_Å2": 1.0}], "principal_stiffnesses_against_moving_that_atom_alone_eV_per_Å2": {"V": [21.6, 26.0, 34.8], "Hf in the pure crystal": [24.0, 25.2, 25.5]}}, "PBEsol": {"mean_conductivity_at_300_K_without_free_carriers_W_per_m_K": {"pure": 13.2, "1e17 per cm³": 13.2, "1e18 per cm³": 13.2, "1e19 per cm³": 13.0, "1e20 per cm³": 11.4, "1e21 per cm³": 6.68}, "defects_per_cm3_that_lower_it_by": {"a tenth": 6.5e+19, "half": "over 1e21"}, "with_1e20_defects_per_cm3": {"fall_at_300_K_percent": 14, "added_thermal_resistivity_at_300_K_m_K_per_kW": 12, "conductivity_at_300_K_with_part_of_the_scattering_W_per_m_K": {"the change of mass alone": 12.5, "the change of the bonds alone": 10.9}, "other_conductivities_W_per_m_K": {"along a, at 300 K": {"pure": 13.0, "with_defects": 11.2}, "along b, at 300 K": {"pure": 15.4, "with_defects": 13.1}, "across a and b, at 300 K": {"pure": 11.3, "with_defects": 9.77}, "at 200 K": {"pure": 22.2, "with_defects": 17.2}, "at 400 K": {"pure": 9.56, "with_defects": 8.6}, "at 600 K": {"pure": 6.33, "with_defects": 5.94}, "with boundaries that limit free paths to 20 nm, at 300 K": {"pure": 5.37, "with_defects": 4.75}, "with boundaries that limit free paths to 100 nm, at 300 K": {"pure": 8.44, "with_defects": 7.18}, "with boundaries that limit free paths to 1000 nm, at 300 K": {"pure": 11.4, "with_defects": 9.68}}, "below_which_half_of_the_heat_is_carried_by_relaxation_times_at_300_K": {"free_path_nm": {"pure": 42}}, "mean_scattering_rates_of_phonons_at_300_K_per_ns": {"1.5 THz": {"by_the_defects": 2.8, "by_their_mass_alone": 0.56, "by_their_bonds_alone": 3.1, "in_the_pure_crystal": 40}, "2 THz": {"by_the_defects": 10, "by_their_mass_alone": 1.8, "by_their_bonds_alone": 19, "in_the_pure_crystal": 60}, "3 THz": {"by_the_defects": 44, "by_their_mass_alone": 10, "by_their_bonds_alone": 68, "in_the_pure_crystal": 120}, "4 THz": {"by_the_defects": 57, "by_their_mass_alone": 35, "by_their_bonds_alone": 57, "in_the_pure_crystal": 180}, "6 THz": {"by_the_defects": 81, "by_their_mass_alone": 49, "by_their_bonds_alone": 73, "in_the_pure_crystal": 320}, "8 THz": {"by_the_defects": 140, "by_their_mass_alone": 32, "by_their_bonds_alone": 110, "in_the_pure_crystal": 670}}}, "lowest_resonance": {"frequency_THz": 6.3}, "the_guest's_neighbours": [{"to": "1 O", "distance_Å": 1.77, "stretching_constant_eV_per_Å2": 13.8}, {"to": "1 O", "distance_Å": 1.81, "stretching_constant_eV_per_Å2": 8.8}, {"to": "1 O", "distance_Å": 1.96, "stretching_constant_eV_per_Å2": 3.2}, {"to": "1 O", "stretching_constant_eV_per_Å2": 0.1}, {"to": "1 O", "stretching_constant_eV_per_Å2": -0.2}, {"to": "1 O"}, {"to": "1 O", "distance_Å": 2.37, "stretching_constant_eV_per_Å2": -4.0}], "Hf's_neighbours_in_the_pure_crystal": [{"to": "1 O", "distance_Å": 2.03, "stretching_constant_eV_per_Å2": 7.2}, {"to": "1 O", "distance_Å": 2.04, "stretching_constant_eV_per_Å2": 6.7}, {"to": "2 O", "distance_Å": 2.13, "stretching_constant_eV_per_Å2": 4.1}, {"to": "1 O", "distance_Å": 2.15, "stretching_constant_eV_per_Å2": 3.5}, {"to": "1 O", "distance_Å": 2.22, "stretching_constant_eV_per_Å2": 0.3}, {"to": "1 O", "distance_Å": 2.22, "stretching_constant_eV_per_Å2": 1.7}], "principal_stiffnesses_against_moving_that_atom_alone_eV_per_Å2": {"V": [18.2, 23.7, 27.4], "Hf in the pure crystal": [23.0, 24.4, 24.5]}}}, "structure": {"host": {"cell_in_Å": {"r²SCAN": {"a": 5.09, "b": 5.158, "c": 5.266, "β": 99.473}, "HSE06": {"a": 5.091, "b": 5.147, "c": 5.263, "β": 99.523}, "PBEsol": {"a": 5.075, "b": 5.156, "c": 5.243, "β": 99.625}}, "sites_in_r²SCAN": [["Hf", "4e", 0.2237, 0.0417, 0.2922], ["O", "4e", 0.0523, 0.7422, 0.5209], ["O", "4e", 0.4295, 0.1655, 0.6568]], "starting_structure": "a measured one from the Crystallography Open Database"}, "the_guest's_place_in_r²SCAN_as_fractions_of_the_cell": [0.246, 0.053, 0.291], "nearby_atoms_in_r²SCAN_in_Å_from_the_guest_with_x_along_a_and_y_in_the_plane_of_a_and_b": [["V", 0.0, 0.0, 0.0], ["O", 0.98, 1.32, -0.65], ["O", 1.44, -1.07, 0.24], ["O", 0.58, 0.54, 1.81], ["O", -0.7, -1.36, -1.27], ["O", -1.56, 0.98, 0.88], ["O", -1.24, 1.02, -1.64], ["O", -1.19, -1.63, 1.22], ["Hf", 2.33, -0.48, 2.18], ["Hf", -0.55, 2.09, 2.58], ["Hf", 0.28, 2.1, -2.63], ["Hf", -2.31, 2.5, -0.44]]}, "notes": {"on all the methods": ["These values are for this defect alone, spread at random, with no clusters or precipitates. The higher concentrations may be far more than the crystal can dissolve.", "A charged defect comes with free carriers or with other defects that balance its charge, and their own scattering is left out, as is any heat that carriers conduct. For a shallow dopant, the free carriers can scatter more than the dopant does.", "The charge's pull on the ions is included only within the supercell. In 16 tests in r²SCAN, carrying it on to 11 Å by Coulomb's law typically raised the added resistivity by about 10% (from −4 to +21%), so it's probably a little low here, unless other charges screen that pull. The rates at the lowest frequencies typically rose by half, and at most nearly threefold, while some others fell. In 56 more tests it moved the lowest resonance by over 10% in about a tenth, and at most by a factor of two.", "Spin–orbit coupling is left out.", "In r²SCAN, the added resistivity at 1e20 per cm³ changes by 0.77% without the finest mesh of wavevectors, by relaxation times, and by 6.9% if the second neighbours' own force constants come from the strain alone.", "One of the pure crystal's shear moduli can be found from its long waves in two ways, which elasticity requires to agree. As speeds of sound, they differ by 9% in r²SCAN, probably from errors in the supercell's most distant force constants. ", "The fit of r²SCAN's third-order constants leaves 9.4% of the cubic forces unexplained, against 3 to 6% in most of our crystals, so the pure crystal's scattering is less sure.", "The pure crystal's own force constants and scattering rates were calculated once beforehand, in 731 core-hours, which the runs below leave out.", "VASP prints its BRMIX warning once in a charged cell's first, rough run, since that starts from neutral atoms' density. That one is harmless."]}, "run_times": ["r²SCAN relaxation in VASP (72 atoms): 1,020 s on 16 vCPUs (AMD EPYC).", "r²SCAN force constants in VASP, 3 runs (72 atoms): 1,787 to 2,319 s each on 16 vCPUs (AMD EPYC, Intel Xeon).", "the change in the force constants, and the supercell's stability, 4 runs: 1 to 2 s each on 4 vCPUs (AMD EPYC, Intel Xeon).", "r²SCAN relaxation in VASP (144 atoms): 931 s on 32 vCPUs (AMD EPYC).", "r²SCAN force constants in VASP, 4 runs (144 atoms): 1,873 to 3,550 s each on 32 vCPUs (AMD EPYC).", "the T-matrix, and the Boltzmann equation in phono3py, 3 runs: 162 to 219 s each on 16 vCPUs (AMD EPYC, Intel Xeon).", "the scattering's phase shifts, for any resonances, 3 runs: 53 to 60 s each on 16 vCPUs (AMD EPYC, Intel Xeon).", "HSE06 relaxation in VASP, 2 runs (72 atoms): 1,516 to 1,713 s each on 16 vCPUs (AMD EPYC).", "HSE06 force constants in VASP, 8 runs (72 atoms): 1,734 to 2,203 s each on 16 vCPUs (AMD EPYC, Intel Xeon).", "PBEsol relaxation in VASP (72 atoms): 237 s on 16 vCPUs (AMD EPYC).", "PBEsol force constants in VASP (72 atoms): 1,561 s on 16 vCPUs (AMD EPYC)."]}